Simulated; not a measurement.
{"formula": "ScMnPdPt", "space_group": "F-43m", "property": "optical response and colour of a metal", "method": {"name": "r²SCAN", "program": "dft", "known_error": "In our tests on 21 metals, its reflectance near 633 nm missed the measured one by 4 percentage points in the median, but by 19 to 28 in copper, TiN and AuAl₂, and in an earlier test by 38 in VN."}, "notes": ["The spectrum is that of independent particles, without local fields or spin–orbit coupling. The free electrons' damping isn't calculated, but taken as 0.1 eV. The transitions between bands are smeared by 0.1 eV, and their lifetimes, which would smooth peaks and dips, are left out.", "A reflectance is a flat surface's at normal incidence, and the colour is that of its mirror reflection in daylight. They and ε are means over polarisations. The film is free-standing and has that mean ε, and the sunlight is AM1.5G. The sphere is far smaller than the wavelength, and a value for a range is a mean over photon energy. The dip is the lowest clear local minimum from 390 to 750 nm, and its place is only rough.", "These are the figures of the magnetic order that is given, and can change much with that order. The plasma energy and colour can be far off if the moments are false.", "The lowest plasmon is taken as the first energy at which ε₁ rises through zero with an ε₂ under 2, or under 5 if that zero is sharp. The strongest peak of energy loss can lie far higher. Over 8 eV ε₁ often grazes zero, so the plasmon can be many eV wide, and another zero could have counted. Its energy hasn't been tested against measurement.", "The remaining notes are on the crystal's structure and ground state.", "r²SCAN can give a metal moments that are too large, or that the real one lacks, and can choose the wrong order."], "structure": {"cell": {"a": 6.397}, "sites": [["Sc", "4a", 0, 0, 0], ["Mn", "4b", 0.5, 0.5, 0.5], ["Pd", "4c", 0.25, 0.25, 0.25], ["Pt", "4d", 0.75, 0.75, 0.75]], "relaxed_in": "r²SCAN", "starting_structure": "a calculated one from the Alexandria database"}, "values": {"unscreened_plasma_energy_of_free_electrons_eV": 6.04, "lowest_plasmon_eV": 11.35, "interband_onset_eV": null, "reflectance_percent": {"450 nm": 34, "550 nm": 40, "633 nm": 54, "650 nm": 55}, "permittivity_at_633_nm": {"ε1": -4.5, "ε2": 8.1}, "dip_in_reflectance": {"wavelength_nm": 400, "reflectance_percent": 33}, "interband_ε2": {"0.5 eV": 87, "0.75 eV": 51, "1 eV": 17, "1.25 eV": 8.5, "1.5 eV": 6.3, "2 eV": 7.4, "3 eV": 8.0, "5 eV": 12}, "plasmonic_quality_−ε1/ε2_at_633_nm": 0.55, "colour_CIELAB": {"L*": 71, "a*": 9, "b*": 10, "C*": 13}, "sunlight_absorbed_by_an_opaque_piece_percent": 36, "daylight_through_a_10_nm_film_percent": 49, "absorption_of_a_small_sphere_in_water_um2_per_um3": {"400 to 700 nm": 26, "700 to 1350 nm": 5.9}, "mean_interband_ε2_from_800_to_2500_nm": 31}, "ground_state": {"method": "r²SCAN", "program": "dft", "energy_above_hull_meV_per_atom": 45, "magnetic_order": "ferromagnetic"}, "notes_on_the_results": {"notes": ["The mean ε₁ first rises through zero at 2.35 eV, but with an ε₂ of 7.2 that is too damped to count as a plasmon. The lowest zero that is sharp, or has little loss, is the plasmon at 11.35 eV.", "Up to 8 eV, the mean ε₂ of the transitions between bands has a local peak of 15 at 4.7 eV. It is already over 1 at 0.3 eV, the lowest energy that is looked at, so no onset is given. A clear window, in which it stays under 1 just above the plasmon, is looked for only where the plasmon lies under 5 eV.", "Between 0.5 and 5 eV, a small sphere of it in water absorbs with its most prominent peak at 2.16 eV, where its cross-section for each volume is 31 μm² per μm³ and ε is −2.1 + 7.3i. By 5 eV that cross-section has risen further, to 44. The sphere's plasmon needs ε₁ near −3.5 and a small ε₂."]}, "run_times": {"this_property": ["r²SCAN single point with independent-particle optics (4 atoms, 3,456 k-points, 76 bands, k·p interpolation between the k-points, spin-polarised): 1.7 min on 4 vCPUs (Intel Xeon)."]}}